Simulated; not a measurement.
{"formula": "BiTeCl", "space_group": "P6_3mc", "property": "the gap and the moments in a hybrid functional", "method": {"name": "a hybrid functional, starting from the crystal as relaxed in r²SCAN+rVV10", "program": "dft", "settings": {"hybrid": "r2SCAN0"}, "run_in": "r²SCAN0", "as_run": ["The DFT code calculated the crystal as relaxed in r²SCAN+rVV10, with no atom moved, in r²SCAN0, which has 25% exact exchange at every range, with the rest of exchange and correlation from r²SCAN."], "in_general": "Bands and any moments are made self-consistent in the hybrid from the ground state's magnetic order, with atoms held and without spin–orbit coupling. The less a crystal screens, the more exact exchange it needs. In our tests against 125 nonmagnetic solids' measured gaps, HSE06 was mostly nearer where PBE0 gave under 5 eV, which averaged 0.5 too wide. PBE0 was nearer above. Beyond 6.5 eV both fell short. The DFT code gives the levels and the moments, and our own scripts find the band edges among them.", "caveats": ["Spin–orbit coupling, which is left out, may narrow this gap. In our tests on 266 insulators with bismuth, pooled over methods from PBE and r²SCAN to hybrids and G₀W₀, it took 0.45 eV off the gap in the median, and up to 1.7."]}, "notes": ["The DFT code calculated the crystal as relaxed in r²SCAN+rVV10, with no atom moved, in r²SCAN0, which has 25% exact exchange at every range, with the rest of exchange and correlation from r²SCAN."], "values": {"band_gap_by_r²SCAN0_in_eV": 2.6}, "structure": {"cell": {"a": 4.257, "c": 12.628}, "sites": [["Bi", "2b", "1/3", "2/3", 0], ["Te", "2b", "1/3", "2/3", 0.3619], ["Cl", "2a", 0, 0, 0.1324]], "relaxed_in": "r²SCAN+rVV10", "starting_structure": "a calculated one from the Materials Project"}, "notes_on_the_results": {"notes": ["Band gap (r²SCAN0): 2.60 eV, indirect, from a point near k = (0.03, 0.02, 0) to Γ. At their nearest, the two edges' k-points lie 0.09 Å⁻¹ apart. The least direct gap is 2.63 eV, at Γ. Spin–orbit coupling, which is left out, may narrow this gap. In our tests on 266 insulators with bismuth, pooled over methods from PBE and r²SCAN to hybrids and G₀W₀, it took 0.45 eV off the gap in the median, and up to 1.7. r²SCAN+rVV10's own gap is 1.51 eV, and its least direct gap is 1.53 eV. Here k is in the reciprocal axes of the conventional cell."]}, "run_times": {"this_calculation": ["r²SCAN0 single point with band energies (6 atoms, 54 k-points, bands at 2 k-points): 40 s on 16 vCPUs (Intel Xeon)."]}}